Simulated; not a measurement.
{"formula": "CsSnIF2", "space_group": "Pm", "property": "effective masses", "method": {"name": "r²SCAN+rVV10 without spin–orbit coupling or phonons, as the bare bands' conductivity masses, averaged over each edge's carriers at 300 K", "program": "The DFT code and BoltzTraP2 26.3.1", "known_error": "In our tests against HSE06 with spin–orbit coupling, r²SCAN's mean masses were 8% off for the electrons of 12 semiconductors and 13% off for the holes of nine, which were mostly too light."}, "notes": ["A carrier's mass is the harmonic mean over directions.", "The distance to the next band is the least at one k-point, among the states within 0.1 eV of the edge.", "Spin–orbit coupling on its heavy atoms can change the masses markedly.", "Coordinates of k are in the reciprocal axes of the conventional cell.", "The remaining notes are on the crystal's structure and ground state.", "The gap of a halide in r²SCAN+rVV10 is typically 25 to 35% too narrow, by our tests."], "values": {"electron_mass_mₑ": 0.85, "electron_masses_by_direction_mₑ": {"at 8° from c": 0.34, "along b": 2.3, "at 8° from the normal to the bc plane": 7.4}, "electron_density_of_states_mass_mₑ": 1.7, "effective_density_of_conduction_states_at_300_K_per_cm3": 5.5e+19, "conduction_bottom_at": "zone-boundary point k = (0.5, 0.5, −0.5)", "distance_to_the_next_conduction_band_eV": 0.54, "hole_mass_mₑ": 1.1, "hole_masses_by_direction_mₑ": {"at 15° from c": 0.73, "along b": 0.93, "at 15° from the normal to the bc plane": 4.6}, "hole_density_of_states_mass_mₑ": 1.4, "effective_density_of_valence_states_at_300_K_per_cm3": 4e+19, "valence_top_at": "zone-boundary point k = (0.5, 0.5, −0.5)", "distance_to_the_next_valence_band_eV": 1.19}, "structure": {"cell": {"a": 5.439, "b": 4.541, "c": 6.568, "beta": 99.76}, "sites": [["Cs", "1a", 0, 0, 0], ["Sn", "1b", 0.4153, 0.5, 0.6688], ["I", "1b", 0.5501, 0.5, 0.2482], ["F", "1a", 0.4745, 0, 0.7144], ["F", "1b", 0.7855, 0.5, 0.7736]], "relaxed_in": "r²SCAN+rVV10", "starting_structure": "a calculated one from the Alexandria database"}, "ground_state": {"method": "r²SCAN+rVV10", "program": "dft", "energy_above_hull_meV_per_atom": 85, "magnetic_order": "none"}, "run_times": {"this_property": ["r²SCAN+rVV10 single point with band energies (5 atoms, 60 k-points, bands at 102 k-points): 13 s on 4 vCPUs (Intel Xeon).", "r²SCAN+rVV10 single point with band energies, 4 runs (5 atoms, 60 k-points): from 6 s (bands at 270 k-points) to 22 s (bands at 320 k-points) on 16 vCPUs (Intel Xeon), summing to 57 s.", "BoltzTraP2, band interpolation and Boltzmann transport (5 atoms, 2 bands, 604 irreducible k-points): 9 s on 4 vCPUs (AMD EPYC).", "Together these used 17 vCPU-minutes."]}}